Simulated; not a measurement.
{"formula": "SrRh2F11", "space_group": "I4/mcm", "property": "surface energy and band edges", "of": {"face": "(1 1 2)", "termination": "F, with 2 F at 0.14 Å, 2 F at 0.58 Å and Rh at 1.18 Å beneath it as cut"}, "method": {"name": "r²SCAN on a slab", "program": "dft", "known_error": "Magnets with a gap are untested, and on ten faces of other crystals ionisation energies were on average 0.8 eV too low in r²SCAN and 0.4 eV off in HSE06, and up to 1.7 and 1.1 too low."}, "notes": ["Those differ slightly, which adds to the error of any difference between the runs, and can by itself fail a check.", "The slab was started in the crystal's magnetic order, and no other was tried at the face.", "The band edges given are the crystal's own.", "The surface stress is rough: in our test on one face of a metal, it went from 0.8 to 1.9 N/m with the mesh and the thickness.", "The moments are sizes, for each element's outermost atoms, however deep those lie. Each is within a sphere whose radius is about 0.4 of its atom's shortest bond, so a change in that bond at the face changes the value by that alone.", "The cut isn't flat, but goes round some atoms.", "The cut breaks 7.7 Sr–F (2.49 to 2.54 Å) bonds per nm², for the two new faces together.", "The slab's atoms weren't shaken in DFT, so any distortion that orders the orbitals at the face may have been missed. In our tests with a U on six faces whose ions have a choice of orbitals, shaking lowered two surface energies, by 12 and 23%.", "The slab is bare and stoichiometric. A learned potential (PET-OMat) chose its cut and starting positions, from which r²SCAN relaxed it, with its middle held. A reconstruction may have been missed.", "The remaining notes are on the crystal's structure and ground state.", "r²SCAN can choose the wrong magnetic order, or give one to a crystal that really has none."], "caution": "Some of these results are doubtful; see the notes after them.", "structure": {"cell": {"a": 8.948, "c": 10.621}, "sites": [["Sr", "4a", 0, 0, 0.25], ["Rh", "8h", 0.1573, 0.6573, 0], ["F", "4d", 0, 0.5, 0], ["F", "8h", 0.3017, 0.8017, 0], ["F", "32m", 0.0551, 0.2339, 0.3746]], "relaxed_in": "r²SCAN", "starting_structure": "a calculated one from the Alexandria database", "slab": {"atoms": 140, "thickness_A": 20.3, "surface_cell": {"a": 8.26, "b": 12.65, "gamma": 90.0}}}, "values": {"surface_energy_J_per_m2": 0.21, "ionisation_energy_eV": 8.0, "electron_affinity_eV": 7.88, "work_function_eV": 7.97, "gap_at_face_eV": 0.0, "tensile_surface_stress_averaged_over_directions_N_per_m": 0.8, "outer_atoms_move_out_from_slab_middle_A": {"F": 0.09}, "moment_within_spheres_of_topmost_atoms_μB": {"Rh": 0.89}, "their_moment_within_spheres_in_the_crystal_μB": {"Rh": 0.78}}, "ground_state": {"method": "r²SCAN", "program": "dft", "energy_above_hull_meV_per_atom": 20, "magnetic_order": "ferromagnetic", "kind_of_order_is_decided_in_this_method": false}, "notes_on_the_results": {"notes": ["The slab has no gap. That may be because its faces have states of their own, but also because its d or f electrons have filled other orbitals than in the crystal, so all its values are doubtful.", "A calculation of the band edges in HSE06 failed.", "The remaining notes are on the crystal's structure and ground state.", "The magnetic order is undecided, since no other order was obtained on this structure.", "A distortion to a lower symmetry shifts atoms by up to 0.06 Å, which is averaged out in the structure that is given.", "Without a U, the gap in r²SCAN of a compound with moments on an open d shell can be several times too narrow.", "The ground state leaves out spin–orbit coupling, which is strong on Rh, and can change or remove the moments, and with them the order and any gap."]}, "run_times": {"this_property": ["The learned potential PET-OMat, first guess at the structure, which DFT may not use (28 atoms): 14 s on 4 vCPUs (AMD EPYC).", "The learned potential PET-OMat, screening and relaxations of candidate slabs, 4 runs: from 2.6 min (at most 96 atoms, 1 face) to 11 min (at most 200 atoms, 7 faces) on 16 vCPUs (AMD EPYC), summing to 26 min.", "r²SCAN single point, 23 runs (spin-polarised): from 59 s (28 atoms, 80 k-points) to 44 min (84 atoms, 49 k-points, cell with vacuum) on 16 vCPUs, summing to 4.2 h.", "r²SCAN relaxation in a fixed cell, 12 runs (spin-polarised, cell with vacuum): from 2.2 min (56 atoms, 9 k-points, 8 steps) to 16 min (84 atoms, 6 k-points, 20 steps) on 16 vCPUs, summing to 93 min.", "HSE06 single point with band energies, 2 runs (28 atoms, 16 k-points, spin-polarised): 2.8 min (bands at 3 k-points) and 3.1 min (bands at 5 k-points) on 16 vCPUs (AMD EPYC).", "PBEsol+U single point, 2 runs (28 atoms, 2×2×2 k-mesh, spin-polarised): 40 s to 4.0 min each on 4 vCPUs (AMD EPYC).", "PBEsol+U search for the lowest filling of the orbitals (28 atoms, 2×2×2 k-mesh, spin-polarised, light settings): 18 min on 4 vCPUs (AMD EPYC).", "PBEsol+U single point, 3 runs (28 atoms, 2×2×2 k-mesh, spin-polarised): 15 to 52 s each on 4 vCPUs (AMD EPYC), summing to 86 s.", "HSE06 single point with band energies (28 atoms, 16 k-points, bands at 3 k-points, spin-polarised): 5.0 min on 16 vCPUs (AMD EPYC).", "r²SCAN single point with band energies (28 atoms, 16 k-points, bands at 1 k-point, spin-polarised): 55 s on 4 vCPUs (Intel Xeon).", "r²SCAN single point with band energies, 3 runs (spin-polarised): from 34 s (28 atoms, 4×4×4 k-mesh, bands at 1 k-point) to 26 min (84 atoms, 49 k-points, bands at 13 k-points, cell with vacuum) on 16 vCPUs, summing to 34 min.", "HSE06 single point, 3 runs (56 atoms, 9 k-points, spin-polarised, cell with vacuum): 11 to 14 min each on 16 vCPUs, summing to 37 min.", "HSE06 single point, with its SCF unconverged (84 atoms, 6 k-points, spin-polarised, cell with vacuum): 26 min on 32 vCPUs (Intel Xeon).", "HSE06 single point, unfinished (84 atoms, 6 k-points, spin-polarised, cell with vacuum): 10 h on 32 vCPUs (Intel Xeon).", "Together these used 456 vCPU-hours.", "These runs were for 4 cuts of its faces together."]}}